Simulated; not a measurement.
{"formula": "BaPt3Ge2", "space_group": "C2/m", "property": "plasma frequency and Fermi velocity", "method": {"name": "r²SCAN", "program": "The DFT code and BoltzTraP2 26.3.1", "known_error": "In our tests on 28 metals, its plasma frequencies missed the measured ones by 13% in the median and were mostly too high, most of all in the magnets Fe and FeSn, at 1.7 and 2.6 times the measured."}, "notes": ["BoltzTraP2 interpolated the bands from 1472 irreducible k-points. The sums over the Fermi surface are at 300 K, without spin–orbit coupling. The plasma frequency is Drude's, unscreened. All electrons are taken to have one mean free path λ, which isn't calculated. Correlations that make electrons heavier are left out."], "structure": {"cell": {"a": 16.974, "b": 4.162, "c": 10.345, "beta": 106.02}, "sites": [["Ba", "2a", 0, 0, 0], ["Ba", "4i", 0.1552, 0, 0.7025], ["Pt", "2d", 0, 0.5, 0.5], ["Pt", "4i", 0.048, 0, 0.3384], ["Pt", "4i", 0.2208, 0, 0.3963], ["Pt", "4i", 0.3291, 0, 0.0413], ["Pt", "4i", 0.3664, 0, 0.7905], ["Ge", "4i", 0.2009, 0, 0.1264], ["Ge", "4i", 0.36, 0, 0.5486], ["Ge", "4i", 0.474, 0, 0.2346]], "relaxed_in": "r²SCAN", "starting_structure": "a calculated one from the Alexandria database"}, "values": {"plasma_frequency_eV": 2.65, "rms_fermi_velocity_1e5_m_per_s": 3.54, "resistivity_times_mean_free_path_1e-16_ohm_m2": 27.5, "lowest_plasma_frequency_eV": 2.03, "highest_plasma_frequency_eV": 3.19, "resistivity_times_mean_free_path_along_best_axis_1e-16_ohm_m2": 19.5, "resistivity_times_mean_free_path_along_worst_axis_1e-16_ohm_m2": 40.8}, "ground_state": {"method": "r²SCAN", "program": "dft", "energy_above_hull_meV_per_atom": 69, "magnetic_order": "none"}, "notes_on_the_results": {"notes": ["The plasma frequency is 3.19 eV along b, 2.61 at 2° from the normal to the bc plane and 2.03 at 2° from c, with a root mean square of 2.65. On their own k-mesh, these sums have 0.42 states per eV and atom at the Fermi level.", "The resistivity times λ is 19.5 × 10⁻¹⁶ Ω m² along b, 30.1 at 2° from the normal to the bc plane and 40.8 at 2° from c, with a harmonic mean of 27.5."]}, "run_times": {"this_property": ["r²SCAN single point with band energies, 8 runs (18 atoms, 144 k-points): from 30 s (bands at 209 k-points) to 2.0 min (bands at 320 k-points) on 16 vCPUs, summing to 11 min.", "BoltzTraP2, band interpolation and Boltzmann transport, 4 runs (18 atoms, 8 bands): from 3 s (69 irreducible k-points) to 11 s (1,472 irreducible k-points) on 4 vCPUs (AMD EPYC), summing to 20 s.", "Together these used 2.9 vCPU-hours."]}}